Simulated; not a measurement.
{"formula": "RbI", "space_group": "Fm-3m", "property": "the gap's shift by zero-point motion and by warming, and its slope", "method": {"name": "the gap with temperature, starting from the crystal as relaxed in r²SCAN+rVV10", "program": "VASP 6.6.1; our DFT code; the learned potential PET-OMAD; the learned potential PET-MAD", "settings": {"functional": "r2SCAN"}, "run_in": "r²SCAN", "by_quantity": ["band gap: r²SCAN+rVV10's gap plus its shift to 300 K, by r²SCAN's harmonic phonons, and in part a learned potential's expansion of a structure that it relaxed and DFT didn't", "slope of the gap with temperature, zero-point shift of the gap: r²SCAN's harmonic phonons, and in part a learned potential's expansion of a structure that it relaxed and DFT didn't"], "in_general": "Second-order perturbation theory (Allen, Heine and Cardona, non-adiabatic) shifts the ground state's band edges by PBEsol's or r²SCAN's harmonic phonons, corrected for long polar waves. Thermal expansion comes from a learned potential, which relaxes the crystal itself, and its effect from the ground state's method. Anharmonicity, spin–orbit coupling and excitons are omitted. PBE's zero-point shifts mostly lie within 25% of measured ones (Miglio and others, 2020), and slopes are usually too gentle. A run that names no functional takes r²SCAN where the tool allows that for the crystal, and otherwise PBEsol. In our tests on 15 crystals, r²SCAN's zero-point shifts were 40% over measured ones at the median. PBEsol's shifts are ABINIT's or Quantum ESPRESSO 7.5's, with our own pseudopotentials. r²SCAN's are VASP's, from displaced supercells. Our scripts join the sums and work out α, the expansion, supercells' force constants and, outside ABINIT, the longest waves."}, "caution": "Some of these results are doubtful; see the notes after them.", "structure": {"cell": {"a": 7.303}, "sites": [["Rb", "4a", 0, 0, 0], ["I", "4b", 0.5, 0.5, 0.5]], "relaxed_in": "r²SCAN+rVV10", "starting_structure": "a measured one from the Crystallography Open Database"}, "values": {"zero-point_shift_of_the_gap_with_r²SCAN's_phonons_in_meV": -155, "shift_of_the_gap_at_300_K_from_the_static_crystal's_with_r²SCAN's_phonons_in_meV": -559, "change_of_the_gap_with_temperature_near_300_K_with_r²SCAN's_phonons_in_meV/K": -1.57, "change_of_the_gap_with_temperature_near_300_K_at_a_fixed_lattice_with_r²SCAN's_phonons_in_meV/K": -1.25, "zero-point_shift_of_the_gap_at_a_fixed_lattice_with_r²SCAN's_phonons_in_meV": -139, "shift_of_the_gap_at_300_K_at_a_fixed_lattice_with_r²SCAN's_phonons_in_meV": -454, "band_gap_at_300_K_with_r²SCAN's_phonons_in_eV": 3.87, "Fröhlich_coupling_α_of_the_more_strongly_coupled_carrier_with_r²SCAN's_phonons": 6.7}, "notes_on_the_results": {"notes": ["The gap with temperature, by the non-adiabatic theory of Allen, Heine and Cardona in VASP, with r²SCAN's electrons and harmonic phonons in the ground state's own cell. Between the ground state's band edges this calculation has a gap of 4.54 eV.", "At a fixed lattice, zero-point motion moves the valence edge (at Γ) by +90 meV and the conduction edge (at Γ) by −49, and so the gap by −139. At 300 K these are +297, −157 and −454 meV.", "For comparison, the long-range field of polar phonons alone would bind a hole by 88 meV (α = 6.7, with ⟨√m⟩² = 1.8 electron masses), and an electron by 38 meV (α = 2.9, with ⟨√m⟩² = 0.34 electron masses). That is Fröhlich's αħω, with ε∞ = 2.7, ε₀ = 4.7 and a mean polar phonon of 13 meV. The Born charges and ε∞ are by perturbation theory in our DFT code, with r²SCAN.", "The phonons' mean energy is 8 meV. The atoms' root mean square displacements along one axis at 0 and 300 K are, in pm: Rb 5.9 and 19.8; I 5.5 and 19.7.", "The thermal expansion is by the quasi-harmonic approximation to first order, in the learned potential PET-OMAD, on a structure that the potential relaxed and DFT didn't. Put on the ground state's own cell, it changes the volume by +0.66% at 0 K and +4.62% at 300 K. In r²SCAN+rVV10 that moves the gap by −16 and −105 meV, with a slope of −0.320 meV/K near 300 K. A second learned potential, PET-MAD, gives its own expansion, likewise of a structure that it relaxed, by which the gap in r²SCAN+rVV10 moves by −12 and −72 meV, with a slope of −0.222 meV/K. Such potentials' expansions are typically 10 to 20% off measurement.", "In all, the gap lies −155 meV from the static crystal's at 0 K, and −559 meV at 300 K. Near 300 K it changes by −1.570 meV/K: −1.250 by vibrations and −0.320 by expansion. With r²SCAN+rVV10's static gap of 4.43 eV, that leaves 3.87 eV at 300 K.", "The phonons were calculated in one supercell, of 54 atoms and with one wave vector for its electrons, and interpolated to a mesh of 22×22×22, with a correction for longer polar waves. Halving that mesh moves the shifts at 0 and 300 K by 30 and 3 meV, and the slope by 0.14 meV/K. A hole couples so strongly that it may well trap itself, which this theory leaves out. The sum's broadening, of 20 meV, makes the polar phonons' part of the slope a tenth or two too steep. Rb and I move so far that anharmonicity, which is left out, probably matters at 300 K. Spin–orbit coupling is left out, which with I can change an edge and its shift."], "on_the_method": {"caveats": ["A hole couples so strongly that it may well trap itself, which this theory leaves out.", "Rb and I move so far that anharmonicity, which is left out, probably matters at 300 K.", "A second learned potential, PET-MAD, gives its own expansion, likewise of a structure that it relaxed, by which the gap in r²SCAN+rVV10 moves by −12 and −72 meV, with a slope of −0.222 meV/K. Such potentials' expansions are typically 10 to 20% off measurement."]}}, "run_times": {"this_calculation": ["Our DFT code, r²SCAN single point (2 atoms, 5×5×5 k-mesh): 3 s on 4 vCPUs (Intel Xeon).", "Our DFT code, r²SCAN DFPT permittivity and Born charges with their ground state (2 atoms, 5×5×5 k-mesh, 6×6×6 k-mesh for the field's response in a reduced basis): 86 s on 4 vCPUs (Intel Xeon).", "The learned potential PET-OMAD, relaxation, and quasi-harmonic phonons in supercells (2-atom unit cell): 15 s on 4 vCPUs (AMD EPYC).", "Our DFT code, r²SCAN+rVV10 single point, 7 runs (2 atoms, 7×7×7 k-mesh): 3 to 4 s each on 4 vCPUs (Intel Xeon), summing to 23 s.", "Our DFT code, r²SCAN+rVV10 single point with band energies, 7 runs (2 atoms, 5×5×5 k-mesh, bands at 20 k-points): 3 to 10 s each on 4 vCPUs (Intel Xeon), summing to 29 s.", "The learned potential PET-MAD, relaxation, and quasi-harmonic phonons in supercells (2-atom unit cell): 15 s on 4 vCPUs (AMD EPYC)."]}}